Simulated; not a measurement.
{"material": "amorphous SiO₂/largely crystalline HfO₂ with an oxide layer of 50% Ag and 50% Lu, at 10.9×10¹⁴ cations/cm²", "family": "thinner and thicker dipole layers between amorphous silica and largely crystalline hafnia", "design": {"dopant": "Lu", "codopant": "Ag", "share": 50, "cations": 12}, "added_cations_1e14_per_cm2": {"Ag": 5.44, "Lu": 5.44}, "method": "Learned potentials made this structure. NEP89 quenched the two films, and PET-MAD relaxed them, and then, with every mass set to 25 u, melted the middle of the stack at 5000 K, held it at 3200 K for 4.5 ps, cooled it to 1400 K in 9 ps and then to 100 K, and relaxed it. r²SCAN at 500 eV (PAW, Γ point, dipole correction) then relaxed it for up to 12 steps, towards 0.12 eV/Å. Atoms tagged 0 stayed where the potentials put them, and those tagged 2 moved as one body. The undoped stacks' and crystalline oxides' values were calculated beforehand in the DFT code, with the same PAW files. A threshold shift is the vacuum step of a blank, which is the same stack with a layer of HfO₂, less this stack's. The blank's layer has as many cations as this one. What HSE06 adds to the blank is taken from a blank with eight. No cell was tested for whether bonds still join the silica to the hafnia.", "check_against_measurements": "At this dose the method failed its check. With La, Al and Y, mean shifts from the blank were 0.37 V off, where predicting no shift gives 0.29, though the three came out in the measured order. From the stack with no layer, which wasn't the check's zero, they were 0.20 V off. The measured values were interpolated or scaled from other doses, and the other elements and quantities are unchecked at this one. No measured shift was compared for Ag. No measured shift was compared for Lu.", "limits": "There is no silicon channel, gate metal or fixed charge, and the layer was put at the interface by hand. The potentials have no explicit long-range electrostatics. PET-MAD's energies favour large dipoles more than r²SCAN's do, so it probably exaggerates differences between layers. The slab's free faces can set its gap. The melt's height is fixed by an assumed volume for each oxide, which the added thickness mostly repeats.", "note": "This is one small glass. Its step scatters from glass to glass by 0.6 to 1.2 V, depending on the layer, so only the mean of many is a prediction. A state's shares are as the DFT code divides it among the atoms, and another division would give other shares.", "zero_of_the_shifts": "The blank only adds HfO₂ to HfO₂, which should shift nothing, yet its vacuum step lies 0.41 ± 0.05 V from that of the stack with no layer, for an unknown cause. So the zero of these shifts is unsure by about that much, and those from the blank were mostly more negative than the measured ones.", "threshold_shift_of_all_cells_V": {"mean": -1.001, "standard_error": 0.092, "cells": 122, "mean_from_the_stack_with_no_layer": -0.573}, "r2SCAN": {"vacuum_step_hafnia_less_silica_eV": -1.728, "slab_gap_eV": 2.12, "highest_filled_state_shares": {"O": 0.47, "Si": 0.0, "Hf": 0.01, "Lu": 0.04, "Ag": 0.47}, "lowest_empty_state_shares": {"O": 0.41, "Si": 0.01, "Hf": 0.04, "Lu": 0.03, "Ag": 0.5}, "threshold_shift_V": 0.179, "largest_force_left_eV_per_angstrom": 0.078, "dopants": {"Ag": {"effective_coordination_number": 2.66, "oxygen_bond_angstrom": 2.263, "share_of_its_oxygens_on_Si": 0.21, "share_of_its_oxygens_on_Hf": 0.5}, "Lu": {"effective_coordination_number": 4.55, "oxygen_bond_angstrom": 2.15, "share_of_its_oxygens_on_Si": 0.5, "share_of_its_oxygens_on_Hf": 0.3}}, "Si_O_Si_bridges": 44, "oxygens_on_one_Si": 8, "O_O_bonds": 0}, "structure_from_the_learned_potentials": {"cell_angstrom": [10.5, 10.5, 30.0], "elements": "O Si O Si O O O Si O O Si Si O O Si Si O Si O Si O O O O O O Si O O Si Si O Si O O O O O O O O O Si O Si Si Si Si O O O O O O O O Si Si O O O O Si Si O O Si O O O O Si O O Hf O Hf O O O O O O O Hf Hf O Hf O O O O O O O O O O O Hf O Hf O O O Hf Hf O Hf O Hf O O O O Hf O O O O O Hf Hf Hf O Hf O Hf O O O O O Hf Hf O Hf Hf Hf O Hf O Hf O O O Lu Ag Lu O Ag O Lu Ag O O Ag Lu O Ag O Ag O Lu O Lu O O", "tags": "100110101110011100010110001110011100100000011001011110001000101100111110121121111111111222122111222222212111222122212121222111112221211222211122111111111111111111111111", "positions_angstrom": [[6.106, 1.468, 12.194], [8.084, 5.656, 6.616], [2.458, 1.23, 7.812], [1.362, 1.046, 12.064], [4.019, 6.163, 9.973], [4.621, 7.228, 5.521], [2.467, 3.258, 9.832], [8.967, 0.831, 7.2], [3.815, 7.591, 12.164], [5.776, 8.113, 10.451], [2.901, 3.503, 11.364], [7.81, 8.662, 6.818], [7.625, 8.585, 8.451], [8.46, 7.095, 10.544], [3.038, 6.467, 11.219], [6.632, 9.201, 9.589], [8.011, 5.58, 8.245], [2.859, 3.557, 5.783], [8.404, 7.239, 6.289], [7.481, 6.539, 13.682], [5.014, 1.647, 7.259], [9.897, 10.227, 15.202], [8.112, 0.206, 13.298], [6.356, 9.006, 6.186], [0.539, 3.223, 7.981], [4.599, 8.04, 7.985], [5.934, 2.735, 11.207], [9.257, 4.637, 10.382], [6.139, 6.795, 12.821], [5.016, 5.669, 5.935], [3.93, 6.607, 8.411], [7.318, 10.107, 10.771], [1.198, 7.409, 9.17], [2.647, 5.059, 11.932], [9.648, 1.973, 6.252], [4.716, 5.544, 7.513], [1.025, 0.941, 10.442], [10.43, 6.488, 8.969], [6.643, 5.344, 5.851], [5.637, 10.237, 8.774], [2.336, 6.854, 8.169], [2.965, 3.714, 7.395], [6.07, 1.26, 8.406], [8.336, 7.891, 13.931], [5.436, 7.996, 12.02], [10.417, 3.417, 6.462], [4.815, 8.59, 6.455], [9.394, 0.864, 14.151], [9.85, 0.458, 8.495], [9.888, 9.58, 10.952], [5.77, 9.41, 12.752], [2.046, 2.535, 12.299], [1.647, 7.16, 10.759], [3.967, 4.629, 5.188], [7.546, 1.38, 7.759], [0.984, 8.976, 9.06], [6.881, 0.064, 12.282], [3.644, 0.997, 6.67], [3.87, 9.921, 6.24], [9.304, 4.615, 6.231], [4.49, 3.36, 11.515], [1.226, 3.705, 5.48], [8.965, 6.001, 9.51], [8.587, 4.31, 11.808], [8.76, 9.914, 6.413], [3.258, 1.998, 5.424], [0.152, 10.247, 9.727], [3.277, 7.055, 15.116], [5.998, 2.262, 9.665], [8.307, 5.001, 20.453], [2.42, 10.415, 12.428], [2.073, 2.758, 8.347], [8.473, 2.283, 21.071], [3.177, 8.94, 22.99], [8.585, 3.422, 19.196], [8.415, 7.523, 21.159], [1.425, 7.826, 23.275], [1.464, 7.471, 21.097], [10.25, 2.195, 19.097], [2.994, 2.091, 19.137], [8.559, 5.708, 12.755], [1.455, 4.944, 21.072], [5.161, 4.999, 20.292], [10.276, 5.75, 15.531], [3.154, 0.746, 20.665], [3.212, 6.113, 20.606], [4.84, 2.288, 21.02], [10.176, 10.413, 24.378], [8.424, 4.011, 24.804], [4.923, 4.01, 24.812], [1.382, 10.191, 20.878], [8.427, 1.205, 24.753], [1.427, 9.264, 24.802], [4.892, 7.48, 21.112], [6.742, 10.02, 19.079], [3.105, 9.84, 19.024], [10.174, 8.94, 22.989], [8.424, 9.262, 24.804], [4.924, 6.453, 24.755], [3.176, 5.16, 24.38], [10.172, 1.163, 22.794], [3.177, 10.41, 24.381], [1.422, 6.454, 24.747], [6.696, 2.508, 19.143], [1.421, 1.206, 24.751], [10.141, 0.804, 20.66], [10.196, 6.039, 20.794], [6.7, 7.429, 19.2], [6.675, 10.411, 24.38], [3.178, 3.69, 22.989], [8.423, 2.575, 23.278], [4.947, 10.279, 20.818], [6.671, 3.691, 22.991], [3.177, 1.164, 22.798], [4.926, 9.261, 24.808], [1.444, 3.472, 19.644], [6.67, 6.414, 22.798], [5.084, 8.574, 17.368], [6.672, 8.942, 22.988], [1.403, 2.221, 21.19], [10.175, 6.413, 22.794], [8.424, 7.826, 23.278], [6.674, 5.159, 24.382], [1.35, 8.679, 19.386], [8.426, 4.374, 17.396], [8.396, 8.745, 19.28], [0.688, 8.004, 13.626], [5.011, 8.791, 19.323], [1.428, 4.012, 24.804], [3.176, 6.414, 22.797], [4.928, 1.204, 24.757], [10.415, 4.731, 19.089], [8.426, 6.452, 24.748], [4.675, 3.332, 19.171], [6.686, 6.246, 20.755], [10.176, 3.688, 22.989], [4.925, 7.823, 23.279], [1.427, 2.575, 23.277], [10.176, 5.16, 24.377], [9.02, 2.116, 15.084], [6.706, 0.942, 20.612], [1.01, 8.03, 17.306], [4.924, 2.573, 23.281], [6.674, 1.165, 22.797], [3.148, 7.376, 19.072], [10.166, 9.93, 19.006], [3.11, 8.278, 16.796], [3.854, 5.201, 16.057], [2.581, 8.891, 13.757], [7.045, 3.848, 11.546], [3.507, 1.349, 16.381], [3.018, 4.635, 19.125], [9.64, 7.949, 12.092], [6.352, 4.182, 16.776], [7.248, 5.576, 14.955], [8.431, 10.244, 20.859], [0.685, 0.287, 16.997], [9.814, 6.132, 17.537], [8.637, 7.919, 17.296], [1.612, 5.719, 14.238], [10.128, 7.355, 19.352], [6.42, 7.112, 16.495], [0.091, 1.013, 13.06], [9.96, 8.214, 15.462], [4.433, 3.29, 17.092], [9.017, 4.165, 14.806], [2.729, 9.98, 15.598], [9.385, 3.419, 12.828]]}, "structure_after_r2SCAN": {"cell_angstrom": [10.5, 10.5, 30.0], "elements": "O Si O Si O O O Si O O Si Si O O Si Si O Si O Si O O O O O O Si O O Si Si O Si O O O O O O O O O Si O Si Si Si Si O O O O O O O O Si Si O O O O Si Si O O Si O O O O Si O O Hf O Hf O O O O O O O Hf Hf O Hf O O O O O O O O O O O Hf O Hf O O O Hf Hf O Hf O Hf O O O O Hf O O O O O Hf Hf Hf O Hf O Hf O O O O O Hf Hf O Hf Hf Hf O Hf O Hf O O O Lu Ag Lu O Ag O Lu Ag O O Ag Lu O Ag O Ag O Lu O Lu O O", "tags": "100110101110011100010110001110011100100000011001011110001000101100111110121121111111111222122111222222212111222122212121222111112221211222211122111111111111111111111111", "positions_angstrom": [[6.272, 1.346, 12.292], [8.084, 5.656, 6.616], [2.458, 1.23, 7.812], [1.347, 0.855, 12.122], [4.036, 6.042, 9.931], [4.621, 7.228, 5.521], [2.479, 3.133, 9.858], [8.967, 0.831, 7.2], [3.82, 7.414, 12.122], [5.736, 8.025, 10.379], [2.86, 3.318, 11.41], [7.81, 8.662, 6.818], [7.625, 8.585, 8.451], [8.437, 6.975, 10.6], [3.041, 6.299, 11.166], [6.575, 9.146, 9.546], [8.011, 5.58, 8.245], [2.859, 3.557, 5.783], [8.404, 7.239, 6.289], [7.361, 6.111, 13.58], [5.014, 1.647, 7.259], [9.761, 9.747, 15.272], [8.209, -0.334, 13.179], [6.356, 9.006, 6.186], [0.539, 3.223, 7.981], [4.599, 8.04, 7.985], [5.899, 2.571, 11.269], [9.242, 4.516, 10.262], [6.128, 6.536, 12.621], [5.016, 5.669, 5.935], [3.93, 6.607, 8.411], [7.292, 9.992, 10.741], [1.202, 7.406, 9.189], [2.64, 4.899, 11.877], [9.648, 1.973, 6.252], [4.716, 5.544, 7.513], [0.975, 0.851, 10.519], [10.43, 6.488, 8.969], [6.643, 5.344, 5.851], [5.637, 10.237, 8.774], [2.336, 6.854, 8.169], [2.965, 3.714, 7.395], [6.07, 1.26, 8.406], [8.102, 7.445, 14.074], [5.426, 7.81, 11.946], [10.417, 3.417, 6.462], [4.815, 8.59, 6.455], [9.372, 0.377, 14.18], [9.85, 0.458, 8.495], [9.83, 9.489, 10.888], [5.776, 9.208, 12.709], [1.962, 2.38, 12.354], [1.707, 7.09, 10.737], [3.967, 4.629, 5.188], [7.546, 1.38, 7.759], [0.984, 8.976, 9.06], [6.882, -0.142, 12.261], [3.644, 0.997, 6.67], [3.87, 9.921, 6.24], [9.304, 4.615, 6.231], [4.426, 3.058, 11.671], [1.226, 3.705, 5.48], [8.981, 5.955, 9.508], [8.539, 4.077, 11.63], [8.76, 9.914, 6.413], [3.258, 1.998, 5.424], [0.117, 10.207, 9.722], [3.075, 6.53, 14.798], [5.925, 2.156, 9.721], [8.032, 3.971, 20.214], [2.427, 10.219, 12.422], [2.073, 2.758, 8.347], [8.204, 1.273, 20.824], [2.899, 7.857, 22.764], [8.302, 2.408, 18.945], [8.161, 6.473, 20.941], [1.147, 6.743, 23.05], [1.187, 6.427, 20.877], [9.977, 1.182, 18.842], [2.729, 1.111, 18.892], [8.539, 5.353, 12.715], [1.158, 3.91, 20.856], [4.901, 3.978, 20.051], [10.019, 5.108, 15.393], [2.89, -0.249, 20.429], [2.926, 5.11, 20.373], [4.563, 1.262, 20.784], [9.897, 9.33, 24.153], [8.146, 2.927, 24.579], [4.645, 2.927, 24.586], [1.124, 9.183, 20.674], [8.149, 0.121, 24.528], [1.149, 8.181, 24.576], [4.623, 6.43, 20.906], [6.468, 9.029, 18.908], [2.857, 8.871, 18.819], [9.896, 7.857, 22.763], [8.146, 8.179, 24.579], [4.646, 5.37, 24.529], [2.898, 4.077, 24.155], [9.894, 0.08, 22.568], [2.899, 9.326, 24.155], [1.144, 5.371, 24.522], [6.416, 1.506, 18.894], [1.143, 0.123, 24.525], [9.864, -0.208, 20.444], [9.928, 5.021, 20.548], [6.439, 6.421, 19.001], [6.397, 9.328, 24.155], [2.899, 2.607, 22.764], [8.145, 1.492, 23.053], [4.67, 9.255, 20.638], [6.393, 2.608, 22.765], [2.899, 0.08, 22.573], [4.647, 8.178, 24.582], [1.162, 2.48, 19.415], [6.392, 5.331, 22.573], [4.853, 7.678, 17.214], [6.394, 7.859, 22.763], [1.123, 1.197, 20.951], [9.896, 5.329, 22.568], [8.146, 6.742, 23.052], [6.395, 4.076, 24.157], [1.086, 7.708, 19.185], [8.069, 3.489, 17.215], [8.119, 7.777, 19.127], [0.405, 7.69, 13.556], [4.738, 7.776, 19.168], [1.15, 2.929, 24.578], [2.898, 5.33, 22.571], [4.65, 0.121, 24.531], [10.128, 3.729, 18.832], [8.148, 5.368, 24.523], [4.405, 2.359, 18.913], [6.418, 5.205, 20.526], [9.898, 2.605, 22.764], [4.647, 6.74, 23.054], [1.148, 1.491, 23.051], [9.898, 4.077, 24.152], [8.812, 1.638, 14.967], [6.417, -0.056, 20.388], [0.818, 7.389, 17.125], [4.646, 1.49, 23.055], [6.395, 0.082, 22.571], [2.888, 6.401, 18.864], [9.87, 8.934, 18.872], [2.889, 7.604, 16.574], [3.655, 4.583, 15.742], [2.338, 8.495, 13.562], [6.946, 3.771, 11.45], [3.34, 0.73, 16.042], [2.737, 3.646, 18.931], [9.291, 8.054, 12.191], [6.084, 3.297, 16.523], [7.001, 4.987, 14.695], [8.139, 9.244, 20.706], [0.699, -0.18, 16.986], [9.359, 5.199, 17.339], [8.371, 7.099, 17.147], [1.328, 5.299, 14.154], [9.887, 6.355, 19.113], [6.077, 6.25, 16.267], [0.145, 0.668, 13.213], [9.789, 7.678, 15.51], [4.146, 2.563, 16.851], [8.779, 3.629, 14.48], [2.563, 9.371, 15.464], [9.245, 2.974, 12.513]]}, "run_times": ["melt and quench of 2 cells with the learned potential PET-MAD, 64 runs (168 atoms): 2,308 to 5,326 s each on 4 vCPUs (AMD EPYC, Intel Xeon).", "r²SCAN relaxation, 125 runs (168 atoms): 147 to 1,434 s each on 16 vCPUs (AMD EPYC, Intel Xeon).", "HSE06 single point, 4 runs (168 atoms): 546 to 1,213 s each on 16 vCPUs (AMD EPYC, Intel Xeon)."]}